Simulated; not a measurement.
{"property": "adsorption energy", "adsorbate": "NbCl5", "adsorbate_name": "niobium pentachloride", "adsorbate_formula": "Cl5Nb", "surface": "Ru(0001), with a full layer of H in fcc hollows", "series": ["Adsorption of the compounds MCl5 on Ru(0001), with a full layer of H in fcc hollows, changing the central atom M", "Adsorption of NbCl5 on Ru(0001), changing how the surface is ended"], "definition": "The energy of the slab with one adsorbate, less those of the relaxed clean slab and the free adsorbate, so that a negative one means binding. It has no zero-point, thermal or spin–orbit term.", "method": "Plane-wave PAW DFT, with a dipole correction and Gaussian smearing of 0.2 eV, extrapolated to none. r²SCAN+rVV10 relaxed the slabs at a cutoff of 570 eV with a shifted 2×2 mesh, and their energies are single points with a shifted 3×3 mesh. rev-vdW-DF2 and vdW-DF2 each relaxed the lowest structure and its references again, with no search of its own (so a looser form may be lower in it) and with the slab scaled to its own lattice, at 510 eV (570 for vdW-DF2). The free adsorbate is in a box, at Γ with 0.01 eV of smearing. The DFT code's cutoffs are the middle of a smooth edge, and its single points have its search for lower electronic states. The slab's runs have no spin, and that with the adsorbate was tested for a magnetic state.", "slab": "The slab was cut from the bulk crystal, with 4 atomic layers. The lowest 2 are held at the bulk's places. Its cell has 64 Ru and 16 H, and one adsorbate on one side, which is 0.99 per nm².", "search": "The learned potential PET-MAD with D3 and another learned potential proposed poses from 208 starts and 48 further moves. DFT took a few steps in 10 trials, and went on to relax 4. The search was for the whole molecule, and didn't look for its reactions, whose products may lie much lower. Starts were put in contact, so a barrier may lie between the gas and a structure here.", "known_errors": "This sort of face wasn't checked against measurements. On others r²SCAN+rVV10 mostly bound small adsorbates too strongly, with mean errors of 23% for atoms, radicals and CO on bare metals, 31% for other molecules there and 41% on bare conducting compounds. Against the RPA on its own structures, on Cu, Ru, Mo and TiN, r²SCAN+rVV10 bound molecules more strongly by 0.42 eV on average (44%, in 38 cases), and atoms and radicals by 0.45 eV (12%, in 17). rev-vdW-DF2 did so by 21% and 13%. In 70 random cases, two searches that were at least as thorough as this one differed by over 0.05 eV in five (by up to 1.2 eV, or about 50%), and in a sixth only one of them found a minimum with the molecule whole. So a lower structure is missed in a few per cent or more. In 25 cases, 1.3 to 2 times the area moved the energy by 0.02 eV on average (1%), and 0.19 at most. On ten metallic faces two more held layers moved CO's and O's energies by 0.06 eV on average (2%), and by 0.13 at most.", "adsorption_energy_eV": {"r²SCAN+rVV10": -0.62, "rev-vdW-DF2": -0.5, "vdW-DF2": -0.48}, "agreement": "The 3 functionals agree on the sign. They span 0.14 eV, or 23% of r²SCAN+rVV10's value.", "log10_of_the_desorption_rate_per_s": {"about": "Only an estimate, which takes the binding energy for the barrier. Its prefactor of 1e16 per second is assumed, and could be off by two or three powers of ten. Each 0.1 eV of error in the energy is about another, and r²SCAN+rVV10 mostly binds too strongly, so the true rate is probably higher, and may lie outside the range. A reaction may come first.", "150 °C": {"r²SCAN+rVV10": 9, "range_over_the_functionals": [9, 10]}, "300 °C": {"r²SCAN+rVV10": 11, "range_over_the_functionals": [11, 12]}}, "in_r²SCAN+rVV10": {"geometry": {"about": "A bond here is a distance within 0.4 Å of the sum of two covalent radii, or 0.3 Å with H.", "binding": "No atom of it is within bonding distance of the surface, and it has no ordinary hydrogen bond.", "pair_that_comes_nearest_to_a_bond_ang": {"adsorbate Nb to surface Ru": 4.34}, "height_of_its_lowest_Cl_over_the_outermost_Ru_ang": 3.72, "its_most_changed_bonds_free_and_adsorbed_ang": {"Nb–Cl": [[2.272, 2.318], [2.272, 2.315], [2.273, 2.239], [2.324, 2.315]]}, "largest_move_in_the_slab_but_for_H_ang": {"Ru": 0.0}, "shortest_distance_to_its_periodic_images_ang": 6.51}, "parts_of_the_energy_eV": {"straining_the_slab": 0.0, "straining_the_adsorbate": 0.09, "joining_the_two_in_those_shapes": -0.71}, "rVV10's_term_within_the_whole_eV": -0.54, "bader_charges_e": {"net_on_the_adsorbate's_atoms": -0.12}, "dipole_of_the_free_adsorbate_debye": 0.01, "work_function_clean_and_covered_eV": [5.08, 5.04], "d_band_centre_of_the_clean_site_from_the_fermi_level_eV": {"Ru": -1.82}, "vibrations": {"about": "Harmonic and unscaled. The slab is fixed. Modes against the surface are rough, and those under 100 cm⁻¹ aren't listed.", "free_per_cm": [433, 431, 396, 392, 320, 182, 182, 176, 147, 147], "adsorbed_per_cm": [445, 387, 386, 372, 307, 206, 162, 162, 141, 123, 123], "change_of_zero_point_energy_on_adsorption_eV": 0.01}, "other_relaxed_structures": [{"binding": "No atom of it is within bonding distance of the surface, and it has no ordinary hydrogen bond.", "energy_from_the_same_zero_eV": -0.57}], "structure": {"about": "In Å, from the slab's nearest atom, with z along the outward normal.", "cell_ang": [[10.788, 0.0, 0.0], [-5.394, 9.343, 0.0], [0.0, 0.0, 28.0]], "adsorbate": ["Nb -0.57 3.45 3.27", "Cl -0.60 3.47 5.51", "Cl -0.02 1.26 2.75", "Cl -1.11 5.63 2.70", "Cl 1.62 3.99 2.75", "Cl -2.75 2.90 2.70"], "nearest_atoms_of_the_slab": ["H 0.00 0.00 0.00", "H 2.71 4.69 0.00", "H -4.06 2.34 0.00", "H -1.35 7.04 0.00", "H 0.01 4.66 0.00", "H -1.32 2.35 0.00", "H 1.34 2.35 0.00", "H -2.71 4.69 0.00", "Ru -2.70 3.13 -1.03", "Ru -1.35 5.46 -1.03", "H 1.35 7.02 0.02"]}}, "as_the_other_functionals_relaxed_it": {"rev-vdW-DF2": {"lattice_longer_by_percent": 0.5, "distance_from_its_Nb_to_Ru_ang": 4.4}, "vdW-DF2": {"lattice_longer_by_percent": 3.6, "distance_from_its_Cl_to_Ru_ang": 3.96}}, "orbital_levels_from_the_vacuum_eV": {"about": "An empty level within 1.2 eV of the vacuum is left out.", "r²SCAN+rVV10": {"free_adsorbate": {"highest_filled": -8.13, "lowest_empty": -4.95}}}, "runs_below": "They are those on the slab with its adsorbate, and any that ran out of memory. The references' had like inputs, and are left out with their warnings. The first steps were stopped after six on purpose, which the DFT code can call a failure.", "run_times": ["relaxations with a learned potential, and not DFT (86 atoms): 16 s on one shared H100.", "search for poses with the learned potential PET-MAD-S 1.6.0 and D3 (86 atoms): 620 s on 16 vCPUs (Intel Xeon).", "r²SCAN+rVV10 first steps from several poses in the DFT code, 3 runs (86 atoms): 802 to 2,500 s each on 8 vCPUs (Intel Xeon).", "r²SCAN+rVV10 relaxation, 4 runs (86 atoms): 76 to 1,124 s each on 8 vCPUs (AMD EPYC, Intel Xeon).", "r²SCAN+rVV10 forces at displaced structures, for vibrations, in the DFT code (86 atoms): 9,679 s on 8 vCPUs (Intel Xeon).", "r²SCAN+rVV10 single point (86 atoms): 962 s on 16 vCPUs (AMD EPYC).", "r²SCAN+rVV10 single point (86 atoms): 545 s on 8 vCPUs (AMD EPYC).", "rev-vdW-DF2 relaxation (86 atoms): 177 s on 8 vCPUs (Intel Xeon).", "rev-vdW-DF2 single point (86 atoms): 126 s on 8 vCPUs (Intel Xeon).", "vdW-DF2 relaxation (86 atoms): 729 s on 8 vCPUs (AMD EPYC).", "vdW-DF2 single point (86 atoms): 155 s on 8 vCPUs (Intel Xeon)."]}